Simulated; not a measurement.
{"formula": "Ni2ZrSn", "space_group": "Fm-3m", "property": "sound speeds, the Debye temperature, and rough estimates of the thermal conductivity", "method": {"name": "Christoffel's equation for sound, starting from the crystal as relaxed in r²SCAN", "program": "dft", "run_in": "r²SCAN", "by_quantity": ["Debye temperature, longitudinal speed of sound, transverse speed of sound: r²SCAN, from the elastic constants"], "in_general": "The elastic constants, from strained cells in the ground state's own method, give the speeds and the Debye temperature. Cahill's model gives the conductivity of a glass, and Slack's formula a rough one for the crystal, with no scattering calculated and the anharmonicity guessed from Poisson's ratio. In our test on 51 measured crystals, with r²SCAN's elastic constants, Slack's was typically off by a factor of 2.6, either way. The ground state's own program gives the stresses. Our own scripts fit the elastic constants to them, and apply the published formulas."}, "structure": {"cell": {"a": 6.264}, "sites": [["Ni", "8c", 0.25, 0.25, 0.25], ["Zr", "4a", 0, 0, 0], ["Sn", "4b", 0.5, 0.5, 0.5]], "relaxed_in": "r²SCAN", "starting_structure": "a measured one from the Crystallography Open Database"}, "values": {"longitudinal_sound_speed_of_a_polycrystal_in_km/s": 5.15, "shear_sound_speed_of_a_polycrystal_in_km/s": 2.47, "Debye_mean_of_the_sound_speeds_in_km/s": 2.75, "highest_sound_speed_in_any_direction_in_km/s": 5.47, "lowest_sound_speed_in_any_direction_in_km/s": 1.91, "acoustic_impedance_of_a_polycrystal_in_MRayl": 45.5, "Debye_temperature_from_the_elastic_constants_in_K": 329, "least_lattice_thermal_conductivity_at_300_K_by_Cahill's_model_in_W/(m_K)": 0.82, "lattice_thermal_conductivity_at_300_K_by_Slack's_formula_in_W/(m_K)": null}, "notes_on_the_results": {"notes": ["Sound, from the elastic constants by the DFT code's r²SCAN: in a polycrystal 5.15 km/s lengthwise and 2.47 in shear, from a bulk modulus of 162 GPa, a shear modulus of 54.1 GPa and a density of 8.85 g/cm³. Its acoustic impedance is 45.5 MRayl.", "The three waves' speeds in km/s are 4.82, 2.94 and 2.94 along a. Over all directions they range from 1.91 to 5.47.", "Debye temperature: 329 K, from a mean speed of 2.75 km/s, which is over the single crystal's directions and weights the slowest waves most.", "Cahill's model gives 0.82 W/(m K) at 300 K for the conductivity that its lattice would have as a glass, which is roughly the least that it could have.", "In r²SCAN it is a metal, whose electrons carry and scatter heat, so Slack's estimate is left out."]}, "run_times": {"this_calculation": ["r²SCAN relaxation in a fixed cell for the elastic constants, 2 runs (4 atoms, 17×17×17 k-mesh, 3 steps): 26 to 60 s each on 16 vCPUs."]}}